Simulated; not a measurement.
{"formula": "MnFeAl2", "space_group": "Pmmm", "property": "phonon-limited electrical resistivity", "method": {"name": "An attempt at harmonic phonons and their coupling to each spin's electrons by linear response in PBEsol, without spin–orbit coupling", "program": "dft", "known_error": "It leaves out magnons and disorder of the spins, and in our tests it gave 0.24 to 0.79 times the measured resistivities of seven magnets that are ordered at 300 K, and Fe's current a polarisation of 21%, against 77% measured in a film (arXiv:2412.20531)."}, "notes": ["It's in PBEsol since we don't run r²SCAN's linear response on magnets.", "The remaining notes are on the crystal's structure and ground state.", "r²SCAN puts the magnetic metals Cr, Fe and Co too low in energy beside many of their compounds, so one that has been made can seem unstable, most of all where that element is among its competing phases.", "r²SCAN can give a metal moments that are too large, or that the real one lacks, and can choose the wrong order."], "caution": "Some of these results are doubtful; see the notes after them.", "values": {"resistivity_300K_microohm_cm": null}, "structure": {"cell": {"a": 2.785, "b": 3.403, "c": 5.592}, "sites": [["Mn", "1a", 0, 0, 0], ["Fe", "1c", 0, 0, 0.5], ["Al", "2t", 0.5, 0.5, 0.2605]], "relaxed_in": "r²SCAN", "starting_structure": "a calculated one from the Alexandria database"}, "ground_state": {"method": "r²SCAN", "program": "dft", "energy_above_hull_meV_per_atom": 29, "magnetic_order": "antiferromagnetic"}, "notes_on_the_results": {"notes": ["No value is given. PBEsol loses or turns 62% of its moments, so the response would be of another state than the ground state's. Either state may be the real one.", "PBEsol relaxes it to a rather different crystal. In PBEsol it has an imaginary harmonic phonon, of 13.9i meV at Γ, as folded into the magnetic cell's zone. In this magnetic order the crystal may distort, or be held by its atoms' own motion, or the functional may be wrong. In that phonon, Al has 45% of the atoms' mean square displacement, Fe 30% and Mn 25%. That displacement is 55% along c and 45% along b. Of the mean square motion between Al and its nearest neighbours (Al, Mn and Fe), nearly all is across the bonds. The run stops at the first phonon past about 2.5i meV, so any that it hadn't reached may be more strongly imaginary.", "The run wasn't on the structure given, but on the one to which it relaxes again in PBEsol.", "The remaining notes are on the crystal's structure and ground state.", "The crystal's relaxation began in space group P4/mmm with 4 atoms in the primitive cell, and didn't keep that symmetry.", "The crystal lies 29 meV per atom above another structure of this formula, one from our own calculations in space group I4/mmm.", "Against the structure on which the magnetic orders were first compared, the lowest one's relaxation strains the crystal by up to 11.0%."]}, "run_times": {"this_property": ["PBEsol single point, 2 runs (8 atoms, spin-polarised): 5 s (90 k-points) and 9 s (864 k-points) on 4 vCPUs (AMD EPYC).", "PBEsol relaxation, 2 runs (8 atoms, spin-polarised): 6 s (400 k-points, 5 steps) and 10 s (350 k-points, 11 steps) on 16 vCPUs (AMD EPYC).", "PBEsol DFPT electron–phonon coupling with its ground state and Boltzmann resistivity, stopped early after an imaginary phonon (8 atoms, 324 k-points, 12-point q-mesh, spin-polarised): 94 s on 60 vCPUs (Intel Xeon).", "Together these used 99 vCPU-minutes."]}}